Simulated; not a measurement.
{"formula": "Na3LiNp2O6", "space_group": "P-1", "property": "effective masses", "method": {"name": "r²SCAN without spin–orbit coupling or phonons, as the bare bands' conductivity masses, averaged over each edge's carriers at 300 K", "program": "The DFT code and BoltzTraP2 26.3.1"}, "notes": ["A carrier's mass is the harmonic mean over directions.", "The distance to the next band is the least at one k-point, among the states within 0.1 eV of the edge.", "The moments are held in their order, which a real crystal may have lost at 300 K. Another order, even of nearly the same energy, can halve or double a heavy mass.", "Values are capped at 50 mₑ. A heavier mass is only rough, and the interpolation's noise can make it far too light.", "In reality an actinide's 5f bands are much changed by spin–orbit coupling and by correlation, which are left out, so the figures for any edge that is made of them are only a rough guide.", "The remaining notes are on the crystal's structure and ground state.", "A partly filled 5f shell has several states in r²SCAN, and a calculation can end in one that is up to 0.1 eV per atom above the lowest, with another gap and another ranking of the magnetic orders. An order of the 5f electrons can distort a crystal far more here than it really does: in our tests it strained a cubic one by 3.5%.", "The ground state's moments on neptunium are the spins alone, without the orbital moments that spin–orbit coupling brings. The real moments on neptunium, and their order, may be quite different, or they may vanish.", "r²SCAN puts the filled 5f levels of neptunium too high and the empty ones too low, so the real gap may be much wider than r²SCAN's, as it was by 1.5 to 2 eV in our tests of three dioxides.", "With spin–orbit coupling a gap in r²SCAN is usually too narrow, so it needn't be nearer the real one than the gap without.", "r²SCAN can choose the wrong magnetic order, or give one to a crystal that really has none."], "caution": "Some of these results are doubtful; see the notes after them.", "structure": {"cell": {"a": 5.821, "b": 5.882, "c": 10.17, "alpha": 84.59, "beta": 73.69, "gamma": 80.35}, "sites": [["Na", "1a", 0, 0, 0], ["Na", "1h", 0.5, 0.5, 0.5], ["Na", "2i", 0.1685, 0.4782, 0.8275], ["Na", "2i", 0.3232, 0.0151, 0.6729], ["Li", "2i", 0.2855, 0.7424, 0.2597], ["Np", "2i", 0.0829, 0.2502, 0.4162], ["Np", "2i", 0.4157, 0.252, 0.0834], ["O", "2i", 0.0645, 0.1485, 0.2133], ["O", "2i", 0.1153, 0.3905, 0.607], ["O", "2i", 0.2466, 0.6075, 0.0315], ["O", "2i", 0.258, 0.8869, 0.4569], ["O", "2i", 0.3967, 0.1121, 0.8852], ["O", "2i", 0.4274, 0.3714, 0.2861]], "relaxed_in": "r²SCAN", "starting_structure": "a calculated one from the Alexandria database"}, "values": {"electron_mass_mₑ": 21, "electron_masses_by_direction_mₑ": {"at 19° from the normal to the ab plane": 8.2, "at 18° from [110]": "over 50", "at 18° from [1−10]": "over 50"}, "electron_density_of_states_mass_mₑ": 17, "effective_density_of_conduction_states_at_300_K_per_cm3": 1.8e+21, "distance_to_the_next_conduction_band_of_its_spin_eV": 0.0, "hole_mass_mₑ": 31, "hole_masses_by_direction_mₑ": {"at 17° from the normal to the ab plane": 10, "at 17° from a": "over 50", "normal to the ac plane": "over 50"}, "hole_density_of_states_mass_mₑ": 20, "effective_density_of_valence_states_at_300_K_per_cm3": 2.3e+21, "distance_to_the_next_valence_band_of_its_spin_eV": 0.01}, "ground_state": {"method": "r²SCAN", "program": "dft", "energy_above_hull_meV_per_atom": 21, "magnetic_order": "antiferromagnetic"}, "notes_on_the_results": {"notes": ["Electrons: 8.18 mₑ at 19° from the normal to the ab plane, 73 at 18° from [110] and 110 at 18° from [1−10], with a harmonic mean of 20.7. Their density-of-states mass, with all bands and valleys, is 17.2 mₑ. At the edge's own wavevector, the next band of its spin lies 0.02 eV higher. Among the states within 0.1 eV of the edge, that vertical distance falls to zero.", "Holes: 10.4 mₑ at 17° from the normal to the ab plane, 470 at 17° from a and 3900 normal to the ac plane, with a harmonic mean of 30.5. Their density-of-states mass, with all bands and valleys, is 20.3 mₑ. At the edge's own wavevector, the next band of its spin lies 0.02 eV lower. Among the states within 0.1 eV of the edge, that vertical distance falls to about 0.01 eV.", "The gap of these bands, 1.31 eV, is well under HSE06's, 3.29, so their edges may be other states than the real ones, or have other shapes.", "The magnetic cell is twice as large as the crystal's primitive cell. That folds the bands, so the next band can be the same one, brought from another wavevector.", "The interpolation failed our checks on a uniform k-mesh of 84 points, so these masses are from one of 240, with any finer points near the band edges.", "The remaining notes are on the crystal's structure and ground state.", "The crystal's relaxation began in space group C2/m with 12 atoms in the primitive cell, and didn't keep that symmetry.", "The ground state's band edges weren't searched for again with spin–orbit coupling, so its gap with that may be too wide."], "on_the_method": {"known_error": "We have no test on magnets or on bands as narrow as its electrons' and holes', whose masses depend strongly on the functional, and whose real carriers often hop as small polarons."}}, "run_times": {"this_property": ["r²SCAN single point with band energies, with its SCF unconverged, 18 runs (48 atoms, 72 k-points, spin-polarised): from 4.2 min to 11 min (both of those: bands at 259 k-points) on 16 vCPUs, summing to 2.3 h.", "r²SCAN single point with band energies, 18 runs (48 atoms, 72 k-points, spin-polarised): from 7.2 min (bands at 160 k-points) to 35 min (bands at 259 k-points) on 32 vCPUs, summing to 4.5 h.", "BoltzTraP2, band interpolation and Boltzmann transport, 2 runs (48 atoms, 44 bands): 9 s (288 irreducible k-points) and 28 s (1,412 irreducible k-points) on 4 vCPUs (AMD EPYC).", "Together these used 182 vCPU-hours."]}}